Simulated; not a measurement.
{"formula": "V7Sn", "space_group": "I4/mmm", "property": "surface energy and work function", "of": {"face": "(1 1 0)", "terminations": ["4 V, with V3Sn at 1.52 Å beneath it as cut", "V3Sn, with 4 V at 1.52 Å beneath it as cut"]}, "method": {"name": "r²SCAN on a slab", "program": "dft", "known_error": "In our r²SCAN tests on four faces of Fe and Ni, work functions were 0.25 to 1.0 eV too low, and Fe's mean surface energy matched measurement; other magnets' are untested."}, "notes": ["The surface stress is rough: in our test on one face of a metal, it went from 0.8 to 1.9 N/m with the mesh and the thickness.", "The moments are sizes, for each element's outermost atoms, however deep those lie. Each is within a sphere whose radius is about 0.4 of its atom's shortest bond, so a change in that bond at the face changes the value by that alone.", "The cut breaks 47.4 V–V (2.55 to 3.05 Å) and 15.8 V–Sn (2.75 to 3.05 Å) bonds per nm², for the two new faces together.", "The slab's two sides differ, so its energy and stress are their means, and any pair of numbers is in the order of the terminations.", "The slab is bare and stoichiometric. A learned potential (PET-OMat) chose its cut and starting positions, from which r²SCAN relaxed it, with its middle held. A reconstruction may have been missed, and no other thickness was tried.", "The values leave out spin–orbit coupling.", "The remaining notes are on the crystal's structure and ground state.", "r²SCAN can give a metal moments that are too large, or that the real one lacks, and can choose the wrong order."], "caution": "Some of these results are doubtful; see the notes after them.", "values": {"mean_surface_energy_J_per_m2": 2.18, "work_function_eV": [3.78, 3.58], "mean_tensile_surface_stress_averaged_over_directions_N_per_m": 1.3, "outer_atoms_move_out_from_slab_middle_A": [{"V": -0.07}, {"V": -0.15, "Sn": 0.1}], "moment_within_spheres_of_topmost_atoms_μB": [{"V": 1.91}, {"V": {"least": 1.47, "greatest": 2.13}}], "their_moment_within_spheres_in_the_crystal_μB": [{"V": 1.04}, {"V": {"least": 0.13, "greatest": 0.73}}]}, "structure": {"cell": {"a": 4.309, "c": 12.468}, "sites": [["V", "2a", 0, 0, 0], ["V", "4e", 0, 0, 0.248], ["V", "8g", 0, 0.5, 0.1378], ["Sn", "2b", 0, 0, 0.5]], "relaxed_in": "r²SCAN", "starting_structure": "a calculated one from the Alexandria database", "slab": {"atoms": 32, "thickness_A": 12.2, "surface_cell": {"a": 6.09, "b": 6.94, "gamma": 116.0}}}, "ground_state": {"method": "r²SCAN", "program": "dft", "energy_above_hull_meV_per_atom": 10, "magnetic_order": "ferrimagnetic", "kind_of_order_is_decided_in_this_method": false}, "notes_on_the_results": {"notes": ["The slab was started in the crystal's magnetic order, and no other was tried, but the spins of some V atoms near a face turned over.", "The remaining notes are on the crystal's structure and ground state.", "The magnetic order is undecided, since most of the net moment is that of V spins, alone or in chains or layers, on which the other spins' couplings largely cancel, and no order was obtained that differs only in that these alternate.", "In its magnetic order, a distortion strains the crystal by up to 0.4%, which is averaged out in the structure that is given."]}, "run_times": {"this_property": ["The learned potential PET-OMat, first guess at the structure, which DFT may not use (8 atoms): 11 s on 4 vCPUs (AMD EPYC).", "The learned potential PET-OMat, screening and relaxations of candidate slabs, 3 runs (at most 96 atoms): from 28 s (1 face) to 2.4 min (14 faces) on 16 vCPUs, summing to 3.6 min.", "r²SCAN relaxation in a fixed cell, 4 runs (spin-polarised, cell with vacuum): from 94 s (16 atoms, 81 k-points, 5 steps) to 12 min (24 atoms, 81 k-points, 22 steps) on 16 vCPUs, summing to 22 min.", "r²SCAN single point, 8 runs (spin-polarised): from 47 s (8 atoms, 1,859 k-points) to 3.6 min (16 atoms, 896 k-points) on 16 vCPUs, summing to 14 min.", "Together these used 10 vCPU-hours.", "These runs were for 4 cuts of its faces together."]}}